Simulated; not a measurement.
{"formula": "Bi3Ga5O12", "space_group": "Ia-3d", "property": "point defect", "of": {"defect": "interstitial Ga"}, "method": {"name": "HSE06 supercell at one k-point, with the atoms held where r²SCAN left them after a search in PBEsol, and corrected for its size", "program": "VASP 6.6.1, with our DFT code for the band gap and the permittivities, and pydefect 0.10.1 for the correction"}, "notes": ["Charges from +3 to +1 were calculated, in a supercell of 80 atoms whose images lie 10.9 Å apart. There, at one mean-value k-point, away from Γ, VASP relaxed eight defect structures with PBEsol, and then, with r²SCAN, the best at each charge that the defect held. A relaxation stops, often at its first step in the second functional, once it is predicted to gain under 4 meV more in the first or 8 meV in the second, and that gain is counted. One that runs out of steps may have up to 50 meV left. The size correction (after Kumagai and Oba) uses a static permittivity of 54.", "Only its likeliest places were calculated, so a lower one may have been missed. Only the nearest neighbours are listed, so longer bonds may be left out.", "In such a compound of Bi, HSE06's gap may be too wide as well as too narrow, and the levels' depths err with it.", "The remaining notes are on the crystal's structure and ground state.", "With spin–orbit coupling a gap in r²SCAN is usually too narrow, so it needn't be nearer the real one than the gap without."], "caution": "Some of these results are doubtful; see the notes after them.", "structure": {"cell": {"a": 12.534}, "sites": [["Bi", "24c", 0.125, 0, 0.25], ["Ga", "16a", 0, 0, 0], ["Ga", "24d", 0.375, 0, 0.25], ["O", "96h", 0.0311, 0.0514, 0.6478]], "relaxed_in": "r²SCAN", "starting_structure": "a calculated one from the Alexandria database"}, "values": {"host_band_gap_eV": 4.41, "stable_charges": null, "transition_levels": [{"charges": "+3/+1", "above_valence_band_eV": 3.0, "below_conduction_band_eV": 1.4}, {"charges": "+1/0", "above_valence_band_eV": null, "below_conduction_band_eV": null}]}, "ground_state": {"method": "r²SCAN", "program": "our DFT code", "energy_above_hull_meV_per_atom": 25, "magnetic_order": "none"}, "notes_on_the_results": {"notes": ["VASP then ran HSE06 on three of the defect's structures and on the perfect cell, with the atoms held. Those are the states that were stable in r²SCAN or might become so, and the hybrid hasn't tested any other charge. The valence-band top is the perfect cell's highest level, moved by r²SCAN's step from its k-point to the true top, and the gap of 4.4 eV is HSE06's by our DFT code. These values leave out spin–orbit coupling, which narrows the ground state's gap by 0.59 eV.", "The study in r²SCAN has these doubts. No charge more negative than +1 was calculated. The defect may rearrange again to take more carriers, so which of those are stable isn't known. The hybrid ran only on its structures, so a level beside a charge of 0 isn't settled here either.", "As the Fermi level rises through the gap, the defect's charge seems to go from +3 to +1, then 0. (+3/+1) lies 3.00 eV above the valence-band top and 1.40 eV below the conduction-band bottom. It takes more than one electron at once (negative U), and there the charge +2 lies 0.40 eV higher. (+1/0) isn't settled: at a charge of 0, its electron might trap itself in so polar a crystal, and no distortion that would trap it was calculated. It isn't known whether the defect can turn negative.", "Counting from the valence-band top, the study from r²SCAN's energies, in the same gap, has (+3/+1) at 2.92 eV; (+1/0) not settled. Not all of that study's levels are settled.", "At a charge of +3, it has 4 O at 1.81 to 1.90 Å, and one Ga atom has moved 1.0 Å away from it. At a charge of +1, it has 4 O at 1.88 to 2.11 Å, and one Bi atom has moved 0.9 Å away from it.", "The remaining notes are on the crystal's structure and ground state.", "The ground state's band edges weren't searched for again with spin–orbit coupling, so its gap with that may be too wide.", "Without spin–orbit coupling, a wide gap in r²SCAN of an oxide of Bi is typically within about 10% of the measured edge of absorption."], "on_the_method": {"known_error": "This sort of defect wasn't checked systematically, but donors' levels deeper than 0.1 eV were 0.3 eV from measured ones on average, and anion vacancies' 0.5 eV."}}, "run_times": {"this_property": ["Our DFT code, r²SCAN single point (80 atoms, 3×3×3 k-mesh): 11 s on 16 vCPUs (AMD EPYC).", "Our DFT code, HSE06 single point with band energies (80 atoms, 2×2×2 k-mesh, bands at 2 k-points): 6.7 min on 32 vCPUs (Intel Xeon).", "Our DFT code, r²SCAN single point with band energies (80 atoms, 3×3×3 k-mesh, bands at 4 k-points): 14 s on 16 vCPUs (AMD EPYC).", "Our DFT code, r²SCAN DFPT Γ-point phonons, permittivity and Born charges with their ground state (80 atoms, 3×3×3 k-mesh, further k-points of its own for the field's response): 8.0 min on 16 vCPUs (AMD EPYC).", "pydefect, finite-size charge corrections, 14 runs: 2 to 3 s each on 4 vCPUs, summing to 33 s.", "Its runs, timed or not, include those on the perfect crystal, and the semilocal search for the defect's structures."]}}